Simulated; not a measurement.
{"formula": "SrZnSi", "space_group": "C2/m", "property": "orbital make-up of the electronic states", "method": {"name": "r²SCAN, with Löwdin's projections of the states", "program": "our DFT code", "known_error": "In our tests on 61 crystals, our DFT code and VASP agreed within 0.05 eV on a centre and 1 point on a share nine times in ten, but another choice of orbitals often changes a share by 10 to 60% of itself, and typically moves a centre by 0.1 eV, or by 0.3 for an early metal's d and 0.7 for a metal's p."}, "notes": ["Our DFT code projects the states on free atoms' orbitals, made orthogonal by Löwdin's method, and our own script averages over energy, so counts and shares are approximate.", "A shell's centre is the mean energy of the middle 80% of its filled states, over all its element's atoms, and its marks are the means around their 10% and 90% points. Its count includes its share of the bonds, so a formally empty shell has one too.", "In our tests against measurement (in arXiv:1505.05245 and arXiv:2007.11150), r²SCAN put the d states of Zn and Cd 1.6 to 3.2 eV too high.", "Energies are from the Fermi level, and states are counted down to −17 eV. A shell may have gaps between its marks, so its centre is a mean and needn't be a level. Weight in a distant band can pull a mark far out, and the centre too.", "Densities of states are of both spins, and are converged to about 5%, except beside narrow peaks and in dips. Those at the Fermi level are averaged over about 0.1 eV, so beside a steep edge they take in its tail.", "The rest of the states lies in shells that aren't named, such as most elements' outer s, or in no orbital, as between the atoms. Most metals' empty p shells aren't projected on, so their neighbours' counts and shares take in part of that weight.", "The empty d shell of Sr is projected on for the shares, and not for the counts.", "The d shell of Sr is wide enough to take in part of the neighbours' states, so its weight at the Fermi level can be too high."], "caution": "The crystal's structure or ground state is in some doubt; see the notes after the results.", "values": {"filled_shells": {"Zn 3d": {"electrons_per_atom": 10.0, "centre_eV": -7.81, "lower_mark_eV": -8.0, "upper_mark_eV": -7.6}, "Si 3p": {"electrons_per_atom": 3.8, "centre_eV": -2.92, "lower_mark_eV": -6.3, "upper_mark_eV": -1.1}}, "states_at_the_fermi_level_per_eV_per_atom": 0.14, "mean_states_per_eV_per_atom_in_ranges_from_the_fermi_level": {"−1.5 to 0 eV": 0.28, "−0.3 to 0 eV": 0.11, "0 to 0.3 eV": 0.25, "0 to 1.5 eV": 0.49}, "shares_at_the_fermi_level_percent": {"Sr 4d": 40, "Si 3p": 25, "Zn 3d": 1, "the rest": 34}, "states_at_the_fermi_level_per_eV_per_atom_of_its_element": {"Sr 4d": 0.17, "Zn 3d": 0.004, "Si 3p": 0.11}}, "structure": {"cell": {"a": 10.852, "b": 4.568, "c": 7.611, "beta": 135.62}, "sites": [["Sr", "4i", 0.0486, 0, 0.2955], ["Zn", "4i", 0.3327, 0, 0.9059], ["Si", "4i", 0.3479, 0, 0.2891]], "relaxed_in": "r²SCAN", "starting_structure": "a guess, made by putting other elements into a known structure and scaling its cell"}, "ground_state": {"method": "r²SCAN", "program": "our DFT code", "energy_above_hull_meV_per_atom": 134, "magnetic_order": "none"}, "notes_on_the_results": {"notes": ["Within 1.5 eV of the Fermi level the density of states, per eV and atom and averaged over about 0.1 eV, is highest (0.61) at +0.90 eV. Within 1.5 eV of the Fermi level it is lowest (0.11) at −0.15 eV.", "The remaining notes are on the crystal's structure and ground state.", "The crystal lies 134 meV per atom above another structure of this formula, one from the Materials Project in space group P6_3/mmc."]}, "run_times": {"this_property": ["Our DFT code, r²SCAN single point with density of states, 2 runs (6 atoms, 9×9×9 k-mesh, 17×17×17 k-mesh for the density of states): 55 to 65 s each on 16 vCPUs (Intel Xeon).", "Of these, the runs added for the analysis of the shells (methods run: r²SCAN) used 15 vCPU-minutes.", "Of these, the runs added for the analysis of the Fermi level (methods run: r²SCAN) used 17 vCPU-minutes.", "A calculation may also rest on runs that weren't added for it."]}}